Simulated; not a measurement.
{"formula": "CsMnO4", "space_group": "Pnma", "property": "pair of antisites", "of": {"defect": "Cs and Mn on each other's sites", "charge": 0}, "method": {"name": "r²SCAN supercell, relaxed in a fixed cell", "program": "dft", "known_error": "It wasn't checked against measurement; in our tests larger cells changed it by up to 0.52 eV, and may change it by more where the two atoms aren't neighbours or leave their sites."}, "notes": ["Only the neutral defect was calculated, though in a crystal with a gap a charged one may cost less.", "The remaining notes are on the crystal's structure and ground state.", "The gap in r²SCAN is typically 20 to 30% too narrow, by our tests."], "values": {"energy_to_exchange_two_nearby_atoms_eV": null}, "structure": {"cell": {"a": 10.042, "b": 5.742, "c": 7.973}, "sites": [["Cs", "4c", 0.1954, 0.25, 0.1483], ["Mn", "4c", 0.04, 0.25, 0.7103], ["O", "4c", 0.126, 0.25, 0.5424], ["O", "4c", 0.3846, 0.25, 0.8312], ["O", "8d", 0.0751, 0.0238, 0.8184]], "relaxed_in": "r²SCAN", "starting_structure": "a measured one from the Crystallography Open Database"}, "ground_state": {"method": "r²SCAN", "program": "dft", "energy_above_hull_meV_per_atom": 0, "magnetic_order": "none"}, "notes_on_the_results": {"notes": ["Its energy isn't settled. Of the 52 atoms over 5.0 Å away, it moves 4 by more than the 0.5 Å that is allowed. The largest such move is O's 1.85 Å, so the supercell may be too small for it, or the crystal unstable. With both atoms back on their own sites, the supercell doesn't return to the crystal's state, but stays 2.29 eV above it. In a supercell of 96 atoms that repeats every 12.8 Å, the calculation gave 11.60 eV for the exchange of Cs–Mn (3.89 Å). Relaxed again without the swap, the supercell stays 2.29 eV above the undistorted crystal, so the swap is set against the undistorted one, with only 0.05 eV taken off for that. The cell's net moment changed by 6.00 μB. A lone swap's energy in this crystal may be very different, so nothing here counts as a value. A learned potential (PET-OMat) finds the crystal itself ready to distort, which may be its own error, so DFT started from the undistorted crystal. Other minima weren't looked for, and one may be lower."]}, "run_times": {"this_property": ["The learned potential PET-OMat, relaxations of a supercell with an antisite pair (96 atoms, 3 defect positions): 2.2 min on 16 vCPUs (Intel Xeon).", "r²SCAN relaxation in a fixed cell, 7 runs (96 atoms, 4 k-points): from 2.5 min (spin-polarised, 8 steps) to 8.1 min (spin-polarised, 18 steps) on 16 vCPUs (Intel Xeon), summing to 36 min.", "r²SCAN single point, 7 runs (96 atoms): from 76 s to 5.1 min (both of those: 4 k-points, spin-polarised) on 16 vCPUs (Intel Xeon), summing to 23 min.", "r²SCAN single point, 2 runs (24 atoms): 17 s (16 k-points) and 35 s (64 k-points) on 4 vCPUs (Intel Xeon).", "Together these used 16 vCPU-hours.", "Its runs, timed or not, include those on the perfect crystal."]}}